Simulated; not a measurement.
{"formula": "VNi5Ir6", "space_group": "Immm", "property": "relaxed structure and formation energy", "method": {"name": "r²SCAN", "program": "our DFT code", "known_error": "On magnetic metals in our tests, it missed measured formation enthalpies by 0.08 eV per atom and volumes by 2% on average. Its competing phases and elements may have used any of our builds. Put on one zero, their energies agreed within 0.13 meV per atom in nine of ten, but about one magnetic run in fifty ended in another state."}, "notes": ["A learned potential took the relaxation's first steps, and DFT finished it. No distortion of lower symmetry was looked for, except any that an order of spins or orbitals brings, so the crystal may be unstable against one.", "The values with spin–orbit coupling rest on a further run, with no atom moved and the spins started along c. All the others leave it out. In our tests on six compounds, our DFT code and VASP differed by 0.01 eV per atom on average in the coupling's effect on the formation energy.", "The hull is built from a list of measured and predicted phases of these elements, in the same method. Most of those were relaxed by a learned potential and then loosely by DFT, which in a few left the potential's cell as it was.", "In our tests the cohesive energies of 22 transition metals missed by 0.4 eV per atom on average, and a compound carries its elements' errors in proportion.", "The states at the Fermi level are averaged over about 0.1 eV.", "A label such as Ni1 counts that element's sites, in the structure's order.", "The formation energy is relative to bcc V, ferromagnetic fcc Ni and fcc Ir.", "Our list of phases has no other structure of this formula, so none was compared."], "caution": "Some of these results are doubtful; see the notes after them.", "structure": {"cell": {"a": 3.778, "b": 7.08, "c": 11.322}, "sites": [["V", "2a", 0, 0, 0], ["Ni", "2d", 0.5, 0, 0.5], ["Ni", "4i", 0, 0, 0.3345], ["Ni", "4j", 0.5, 0, 0.1615], ["Ir", "4h", 0, 0.2487, 0.5], ["Ir", "8l", 0, 0.2492, 0.1675]], "relaxed_in": "r²SCAN", "before_relaxation": {"source": "a calculated one from the Alexandria database", "space_group": "Immm", "cell": {"a": 3.802, "b": 7.189, "c": 11.376}, "sites": [["V", "2a", 0, 0, 0], ["Ni", "2d", 0.5, 0, 0.5], ["Ni", "4i", 0, 0, 0.3352], ["Ni", "4j", 0.5, 0, 0.1615], ["Ir", "4h", 0, 0.2493, 0.5], ["Ir", "8l", 0, 0.249, 0.1671]]}}, "values": {"formation_energy_eV_per_atom": -0.112, "energy_above_hull_meV_per_atom": 83, "cohesive_energy_eV_per_atom": 6.0, "band_gap_eV": 0.0, "states_at_fermi_level_per_eV_per_atom": 0.93, "unenhanced_sommerfeld_coefficient_mJ_per_K2_per_mol_of_atoms": 2.19, "density_g_per_cm3": 16.43, "volume_Å3_per_atom": 12.62, "magnetic_order": "ferrimagnetic", "kind_of_order_is_decided_in_this_method": true, "net_moment_μB_per_formula_unit": 1.53, "formation_energy_with_spin_orbit_eV_per_atom": -0.123, "band_gap_with_spin_orbit_eV": 0.0, "states_at_fermi_level_with_spin_orbit_per_eV_per_atom": 0.97, "dimensions_of_bonding": 3, "is_polar": false, "nearest_neighbours_Å": {"Ni–Ir": 2.55, "V–Ir": 2.59}, "neighbours": {"V": "8 Ir at 2.59 Å and 4 Ni at 2.63 Å [cuboctahedron]", "Ni1": "8 Ir (4 at 2.58 and 4 at 2.60 Å) and 4 Ni at 2.66 Å [cuboctahedron]", "Ni2": "8 Ir (2 at 2.57 and 6 at 2.59 Å) and 4 Ni (2 at 2.66 and 2 at 2.72 Å) [cuboctahedron]", "Ni3": "8 Ir (2 at 2.55, 4 at 2.59 and 2 at 2.63 Å), 2 V at 2.63 Å and 2 Ni at 2.72 Å [cuboctahedron]", "Ir1": "6 Ni (2 at 2.55, 2 at 2.57 and 2 at 2.58 Å), 2 V at 2.59 Å and 4 Ir at 2.68 Å [cuboctahedron]", "Ir2": "7 Ni (5 at 2.59, 1 at 2.60 and 1 at 2.63 Å), 1 V at 2.59 Å and 4 Ir (2 at 2.66 and 2 at 2.68 Å) [cuboctahedron]"}, "shortest_distances_of_other_pairs_Å": {"V–V": 3.78}, "lowest_mixture_of_other_formulas": [{"formula": "NiIr", "space_group": "I4_1/amd", "share_of_atoms": 0.5, "formation_energy_eV_per_atom": -0.021, "structure_is_from": "Alexandria"}, {"formula": "VIr3", "space_group": "P6_3/mmc", "share_of_atoms": 0.333, "formation_energy_eV_per_atom": -0.554, "structure_is_from": "the Materials Project"}, {"formula": "Ni", "share_of_atoms": 0.167}], "energy_above_that_mixture_meV_per_atom": 83}, "notes_on_the_results": {"notes": ["The VIr₃ in the mixture lies 19 meV per atom below a measured form, which is in space group Pm-3m (COD 1538096).", "DFT often gives a metal weak moments that the real one lacks, so this one's may not be real."]}, "run_times": {"relaxation_and_ground_state": ["The learned potential PET-OMat, first guess at the structure, which DFT may not use (12 atoms): 8 s on 4 vCPUs (AMD EPYC).", "Our DFT code, r²SCAN single point (12 atoms, 72 k-points, spin-polarised): 95 s on 4 vCPUs (Intel Xeon).", "Our DFT code, r²SCAN single point, 4 runs (24 atoms, 144 k-points, spin-polarised, light settings): 2.5 to 8.1 min each on 16 vCPUs, summing to 19 min.", "Our DFT code, r²SCAN relaxation (12 atoms, 288 k-points, spin-polarised, 5 steps): 29 s on 16 vCPUs (Intel Xeon).", "Our DFT code, r²SCAN single point (12 atoms, 288 k-points, light settings): 23 s on 4 vCPUs (Intel Xeon).", "Our DFT code, r²SCAN single point, 26 runs (spin-polarised): from 5 s (12 atoms, 288 k-points, light settings) to 2.2 min (24 atoms, 150 k-points, light settings) on 16 vCPUs, summing to 15 min.", "Our DFT code, r²SCAN single point with band energies (12 atoms, 768 k-points, bands at 233 k-points, spin-polarised): 43 s on 16 vCPUs (Intel Xeon).", "Our DFT code, r²SCAN single point with density of states (12 atoms, 135 k-points, 1,080-point k-mesh for the density of states, spin-polarised): 11 s on 16 vCPUs (AMD EPYC).", "Our DFT code, r²SCAN+SOC single point with density of states (12 atoms, 135 k-points, 1,080-point k-mesh for the density of states): 80 s on 16 vCPUs (Intel Xeon).", "Together these used 10 vCPU-hours."]}}